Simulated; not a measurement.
{"material": "amorphous Co₇₉Y₂₁", "nominal_atomic_percent": {"Co": 79.0, "Y": 21.0}, "how_its_cells_were_made": "The learned potential PET-OMat-S 1.0 cooled 4 melts of about 100 atoms (starting temperature 1500 to 1700 K) at 12 to 13 K/ps, with its pressure corrected to DFT's, to 45% of their starting temperature, and then to 300 K in a few ps. VASP, in r²SCAN at one k-point, with collinear spin from a ferromagnetic start, then relaxed each glass's atoms and volume at 0 K. So fast a quench leaves more disorder than a real glass has, and the composition may really crystallise or unmix.", "cell": "Number 3 of 4. One cell's values scatter about the glass's.", "atoms_in_the_cell": {"Co": 79, "Y": 21}, "structure": {"method": "A learned potential's quench, relaxed in r²SCAN by VASP.", "cubic_cell_side_angstrom": 11.36, "positions_angstrom": {"Co": [[4.09, 6.73, 3.97], [9.28, 5.4, 8.51], [7.8, 7.57, 8.64], [1.83, 2.91, 4.29], [1.69, 0.01, 1.25], [10.64, 2.35, 8.63], [3.76, 0.63, 9.18], [4.64, 10.98, 4.0], [9.75, 10.47, 5.93], [10.07, 7.53, 7.71], [0.55, 1.33, 3.03], [5.91, 7.6, 2.1], [6.58, 3.46, 0.37], [2.65, 4.6, 2.96], [9.71, 3.4, 6.78], [2.04, 10.77, 7.9], [1.56, 5.68, 4.9], [7.95, 9.58, 10.28], [3.36, 3.23, 9.24], [4.07, 5.41, 8.24], [5.68, 6.65, 9.49], [5.24, 3.03, 7.95], [10.17, 10.35, 10.68], [5.39, 8.65, 4.09], [4.67, 7.86, 11.32], [1.63, 10.87, 10.26], [2.27, 7.62, 0.32], [7.18, 7.53, 11.15], [1.89, 5.24, 0.81], [8.42, 8.58, 6.33], [5.7, 5.72, 0.36], [2.89, 6.51, 6.66], [3.52, 5.75, 10.5], [7.75, 5.45, 10.33], [2.46, 0.32, 3.63], [9.08, 4.67, 4.62], [3.83, 3.73, 0.32], [0.31, 9.12, 9.13], [6.1, 11.26, 10.11], [6.43, 6.15, 4.58], [9.48, 9.67, 8.25], [11.03, 0.04, 8.67], [5.78, 8.96, 9.54], [0.86, 7.27, 6.98], [6.29, 0.94, 8.03], [9.01, 1.04, 7.12], [2.26, 2.5, 1.84], [8.67, 0.25, 9.28], [7.66, 8.11, 4.19], [10.43, 4.07, 10.18], [2.68, 1.6, 11.02], [5.49, 4.35, 9.85], [1.57, 1.55, 8.87], [4.81, 10.37, 7.91], [9.79, 5.99, 0.07], [6.69, 10.09, 2.81], [6.71, 5.2, 7.85], [6.15, 9.61, 0.59], [7.68, 2.92, 2.39], [4.01, 2.04, 3.85], [1.42, 3.65, 10.55], [8.92, 3.55, 0.55], [10.61, 5.61, 6.51], [9.65, 7.91, 10.09], [10.81, 10.88, 2.03], [5.22, 2.08, 10.31], [8.92, 10.08, 3.75], [8.25, 6.13, 6.26], [7.21, 10.06, 8.07], [3.89, 10.26, 10.82], [6.3, 1.37, 3.5], [0.72, 8.93, 2.53], [0.27, 9.54, 6.84], [0.13, 6.97, 1.29], [11.27, 3.96, 5.04], [1.8, 6.87, 2.91], [0.06, 10.47, 4.21], [0.6, 9.2, 0.2], [3.82, 6.31, 1.63]], "Y": [[11.05, 1.54, 0.0], [5.31, 4.17, 2.72], [3.48, 9.24, 2.12], [4.72, 0.91, 1.35], [11.14, 4.28, 2.26], [9.16, 8.7, 1.44], [3.82, 1.15, 6.37], [9.39, 1.6, 3.99], [8.04, 5.73, 2.18], [3.07, 8.35, 8.89], [0.62, 6.38, 9.76], [8.0, 0.55, 0.92], [6.89, 10.92, 5.55], [7.93, 2.88, 9.25], [1.33, 4.14, 7.53], [0.48, 1.12, 6.14], [4.09, 4.42, 5.63], [5.64, 7.66, 6.74], [2.59, 9.13, 5.34], [7.05, 3.12, 5.75], [10.58, 7.51, 4.55]]}}, "density": {"method": "The volume that VASP's r²SCAN gave after the learned potential's quench.", "known_error": "Against 31 measured amorphous metals it was 3% high on average, and its root-mean-square error in a change was 9%.", "g_per_cm3": 7.39}}